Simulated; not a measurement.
{"formula": "InN0.967P0.033", "space_group": "P6_3mc", "property": "random alloy", "of": {"alloy": "InN1-xPx", "x": 0.033}, "method": {"name": "r²SCAN on a special quasirandom cell of 120 atoms, at 0 K and without the entropy of mixing; the gap is HSE06's without spin–orbit coupling, self-consistent on one k-point, plus what a dense mesh adds in the end members, and with degenerate band edges averaged", "program": "The DFT code, and icet 4.0 for the arrangement", "known_error": "In our tests on 14 alloys of tetrahedral semiconductors, the gap (with spin–orbit coupling, where that was calculated) was on average 0.2 eV narrower than the measured one (mostly at low temperature)."}, "notes": ["In our tests two codes' mixing energies differed by up to 1.3 meV per atom, which here would be 0.08 eV in the interaction parameter.", "The cell holds only 2 P atoms, so it is a rough stand-in for a random alloy, above all for the bowing.", "The distances are means over each shared site's 4 nearest atoms.", "Our list of phases has no other structure of this formula, so none was compared."], "structure": {"cell": {"a": 3.566, "c": 5.759}, "sites": [["In", "2b", "1/3", "2/3", 0], [{"N": 0.967, "P": 0.033}, "2b", "1/3", "2/3", 0.379]], "relaxed_in": "r²SCAN", "starting_structure": "one between the relaxed InN and InP, both begun in the structure of InN, which is a measured one from the Crystallography Open Database"}, "values": {"band_gap_eV": 0.61, "band_gap_with_spin_orbit_eV": 0.61, "gap_type": "direct", "valence_top_at": "Γ", "conduction_bottom_at": "Γ", "bowing_at_this_x_eV": 2.67, "end_members_gaps_in_this_structure_eV": {"InN": 0.67, "InP": 1.42}, "mixing_energy_meV_per_atom": 17.7, "interaction_parameter_eV_per_shared_site": 1.096, "formation_energy_eV_per_atom": -0.091, "density_g_per_cm3": 6.77, "volume_Å3_per_atom": 15.86, "volume_above_vegards_law_percent": -0.1, "mean_nearest_neighbour_distances_Å": {"In–N": 2.17, "In–P": 2.45}}, "ground_state": {"method": "r²SCAN", "program": "dft", "energy_above_hull_meV_per_atom": 27}, "notes_on_the_results": {"notes": ["Among measured and predicted phases the hull is of InN (P6_3mc), In3P7N12 (R3m) and In, and lies 9 meV per atom below the end members in this structure, from which the mixing energy is taken.", "The structure is the supercell's average, in InN's symmetry, and the atoms lie up to 0.30 Å from its sites. A learned potential took the relaxation's first steps, and DFT finished it.", "The formation energy is relative to tetragonal In, N₂ molecules and black P (measured enthalpies usually start from red P or else from white P, which lies higher)."]}, "run_times": {"this_property": ["r²SCAN single point, 7 runs (4 atoms): from 3 s (600 k-points, light settings) to 10 s (240 k-points) on 4 vCPUs (AMD EPYC), summing to 44 s.", "r²SCAN relaxation, 2 runs (4 atoms): 7 s (847 k-points, 5 steps) and 9 s (144 k-points, 4 steps) on 4 vCPUs (AMD EPYC).", "r²SCAN relaxation, 2 runs: 8 s (4 atoms, 4,332 k-points, 3 steps) and 1.9 min (120 atoms, 2×2×2 k-mesh, 4 steps) on 16 vCPUs (AMD EPYC).", "r²SCAN single point with band energies, 6 runs (4 atoms): from 3 s (847 k-points, bands at 3 k-points) to 7 s (144 k-points, bands at 64 k-points) on 4 vCPUs (AMD EPYC), summing to 31 s.", "r²SCAN single point with band energies (120 atoms, 1 k-point, bands at 1 k-point): 27 s on 16 vCPUs (AMD EPYC).", "The learned potential PET-MAD, first guess at the structure, which DFT may not use (4 atoms): 9 s on 4 vCPUs (Intel Xeon).", "The learned potential PET-MAD, relaxations of the shaken end members, with the choice of their supercell (120 atoms): 32 s on 4 vCPUs (Intel Xeon).", "HSE06 single point with band energies, 4 runs (4 atoms, bands at 1 k-point): from 7 s (30 k-points) to 16 s (320 k-points) on 16 vCPUs (AMD EPYC), summing to 49 s.", "icet and the learned potential PET-MAD, search for a special quasirandom structure, and its relaxation to start DFT from (120 atoms): 29 s on 4 vCPUs (Intel Xeon).", "r²SCAN+SOC single point with band energies, 2 runs (4 atoms, 30 k-points, bands at 1 k-point): 6 to 11 s each on 4 vCPUs (AMD EPYC).", "HSE06 single point with unfolded bands (120 atoms, 1 k-point, bands at 1 k-point): 26 min on 16 vCPUs (AMD EPYC).", "Together these used 7.9 vCPU-hours.", "Its runs, timed or not, include those on its pure end members."]}}